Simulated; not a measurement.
{"what": "The least recoil energy that knocks N off a surface, as in sputtering and in the ion step of plasma atomic layer etching", "surface": "bare GaN(10-10)", "kick": "It's given to the N atom, 50° from the outward normal, towards one azimuth that was drawn at random from those with no atom straight ahead.", "series": "Other records change the material, its ending, the modifier, its coverage, the kicked atoms or the angle.", "method": "Born–Oppenheimer molecular dynamics in plane-wave PAW DFT, with r²SCAN in VASP, a cutoff of 400 eV and no dipole correction. It has Γ alone, Gaussian smearing of 0.08 eV, whose free energy it follows, and the PAW files Ga_d and N.", "search": "The kicked atoms are given one common velocity, and the rest start still, at 0 K. Velocity Verlet moves them on VASP's forces, with no thermostat and a time step that keeps each move under about 0.1 Å. As bonds stretch, the electrons are solved again from spin-polarised starts, and a lower state is taken. A trial near the threshold then goes back to about where that state became the lower. The energy that it still gains is added to the outward motion of the kicked atoms and their ligands. A trial ends once the leading atom has turned back, or has come clear, with whatever it carries, by 2.5 Å more than the covalent radii's sum and at least 4 Å, or by 0.8 Å less once it's over the whole slab and pulled by under 0.2 eV/Å. One that does neither in 1.6 ps or 700 steps, or that nears the slab's next image, counts as not leaving. One that is clear counts as leaving if it has energy to spare. That is its kinetic energy along the normal, less the binding that remains and the numerical drift of the total energy, of which a hot molecule, or one with atoms that weren't kicked, is charged only its rise's share. The binding comes from the slab and the fragment calculated apart, each neutral and as it stands. Kicks are tried until one that takes it off and one that doesn't lie within 6%. That assumes that a stronger kick never does less, which can fail where the atom runs into others or can take them with it. Where that seemed likely, a weaker kick was tried too.", "limits": "This is one site and one direction, and counts only the first flight. What leaves is taken to be neutral, and the electrons stay in their lowest state that was found. Their total spin is free to change, which a real flight may be too quick for, and would then cost more. There are no vibrations, which would spread the threshold, and no spin–orbit coupling, which would lower it for a heavy open-shell atom. It isn't the ion energy at which sputtering begins, since an ion passes on only part of its energy, and that has to be turned outwards.", "check_against_measurements": "Three thresholds in r²SCAN were checked against electron-beam damage. A threshold's largest part is the energy to free an atom, which was checked by 24 elements' cohesive energies, without zero-point or spin–orbit terms. In r²SCAN those are a mean of 0.36 eV (6%) off, and the differences between elements 0.51 eV (25%), of which 94% have the right sign. The three thresholds meet the marks that were set beforehand, and those differences miss theirs, of 20%. Neither check has a surface of this sort, so it's unchecked.", "slab": "Ga₄₈N₄₈, over 99 Å². The slab was cut from the bulk crystal, with 4 bilayers and a bare, relaxed back. The lowest 2 are held. Its lattice is r²SCAN+rVV10's, from our DFT code. Its free atoms were relaxed in r²SCAN in VASP, to a largest force of 0.04 eV/Å.", "threshold_in_r²SCAN": {"eV": 8.22, "between_eV": [8.144, 8.592], "found": "where the spare energy vanishes, by interpolation", "the_N_leaves_just_above_it_as": "N", "ratio_to_the_frozen_removal_energy": 1.19, "note": "After a kick of 8.144 eV, N comes clear, but too slowly along the normal to get away. It then still has 0.8 eV of sideways motion, and wasn't followed further, so it might bounce off, and a kick under this threshold remove it in the end."}, "the_kicked_atoms": {"about": "In r²SCAN, before the kick. Bonds are judged by distance, up to 1.25 times the covalent radii's sum, but none is counted between a compound's cations, and only one for an H on a non-metal. Bader's charges scatter by about 0.1 e between like atoms.", "kicked_mass_Da": 14.0, "depth_of_the_N_under_the_highest_atom_Å": 0.0, "bonds_to_the_rest_Å": {"N–Ga": [1.81, 1.89, 1.89]}, "in_the_way": "Going straight, a kicked N would pass 1.61 Å from Ga 84. They're 1.81 Å apart at rest, and their covalent radii sum to 1.93. So it probably has to squeeze past, and the threshold may not be a measure of its bonds alone.", "Bader_charges_e": {"the_kicked_N": -1.52, "mean_of_the_atoms_that_hold_it": {"Ga": 1.58}}, "the_slab's_gap_on_these_k_points_eV": 1.92}, "frozen_removal_energy": {"about": "The energy to take the kicked atoms far away with every atom frozen, theirs and the slab's, as single points on the r²SCAN structure. The slab and the free atoms are each neutral, and each the lowest that a few starting spins led to. The other methods start from r²SCAN's electronic states, and only rVV10 has long-range dispersion. Nothing relaxes, so it's more than a desorption energy.", "eV": {"r²SCAN": 6.89, "r²SCAN+rVV10": 6.99, "PBEsol": 7.4, "RPBE": 6.42, "HSE06": 6.98}, "the_methods": "agree that it costs energy", "spread_eV": 0.98, "spread_%_of_r²SCAN's": 14.3, "moments_in_r²SCAN_μB": {"free N": 3, "the slab that is left": 0.9}}, "trials_in_r²SCAN": [{"kick_eV": 8.144, "outcome": "N comes clear, but would fall back", "after_fs": 97, "steps_calculated": 58, "highest_rise_Å": 3.12, "kinetic_energy_along_the_normal_eV": 0.09, "binding_that_remains_eV": 0.12, "spare_eV": -0.05, "gained_by_changes_of_spin_state_eV": 0.08, "drift_of_the_total_energy_%_of_the_kick": 0.3}, {"kick_eV": 8.592, "outcome": "N leaves", "after_fs": 79, "steps_calculated": 55, "highest_rise_Å": 3.26, "kinetic_energy_along_the_normal_eV": 0.39, "binding_that_remains_eV": 0.1, "spare_eV": 0.27, "gained_by_changes_of_spin_state_eV": 0.09, "drift_of_the_total_energy_%_of_the_kick": 0.3}, {"kick_eV": 9.288, "outcome": "N leaves", "after_fs": 68, "steps_calculated": 54, "highest_rise_Å": 3.33, "kinetic_energy_along_the_normal_eV": 0.85, "binding_that_remains_eV": 0.09, "spare_eV": 0.74, "gained_by_changes_of_spin_state_eV": 0.1, "drift_of_the_total_energy_%_of_the_kick": 0.2}, {"kick_eV": 15.48, "outcome": "N leaves", "after_fs": 39, "steps_calculated": 52, "highest_rise_Å": 3.33, "kinetic_energy_along_the_normal_eV": 4.24, "binding_that_remains_eV": 0.08, "spare_eV": 4.14, "gained_by_changes_of_spin_state_eV": 0.37, "drift_of_the_total_energy_%_of_the_kick": 0.1}], "the_slowest_flight_that_left": {"about": "In r²SCAN, after the kick of 8.592 eV. The rise, the kinetic energy and the pull are along the normal, for the centre of mass of the kicked atoms with any ligands that hung on them, less any that have broken away. Their moment is that within the PAW spheres, which hold only part of it.", "columns": ["fs", "rise_Å", "kinetic_energy_eV", "the_cell's_potential_energy_eV", "pull_back_eV_per_Å", "moment_μB"], "rows": [[7.93, 0.54, 3.32, 2.45, 0.39, 0.0], [15.35, 1.02, 2.36, 4.39, 3.56, 0.0], [25.76, 1.56, 1.56, 5.63, 1.36, 1.3], [36.53, 2.01, 1.08, 6.02, 0.87, 1.56], [52.0, 2.55, 0.67, 6.25, 0.64, 1.74], [69.11, 3.01, 0.45, 6.48, 0.31, 1.86]], "hardest_pull_eV_per_Å": 3.56, "at_a_rise_of_Å": 1.02, "as_N_comes_clear": {"angle_from_the_normal_deg": 58, "kinetic_energy_of_its_sideways_motion_eV": 1.0, "kinetic_energy_of_the_slab_eV": 0.63, "largest_move_of_an_atom_of_the_slab_Å": 0.46}}, "least_energy_of_a_particle_that_could_give_the_kick": {"about": "By the kinematics of one elastic head-on collision, from the r²SCAN threshold. They hold only for one direct hit from behind the atom, as by an electron that has crossed a thin foil, and aren't thresholds for a plasma's ions.", "an_ion_eV": {"He": 11.9, "Ne": 8.49, "Ar": 10.7, "Kr": 16.7, "Xe": 23.6}, "an_electron_keV": 50.0}, "tests_of_the_method": {"The frozen removal energy in r²SCAN on a shifted 2×2 mesh": {"eV": 7.03, "difference_eV": 0.13, "difference_%": 1.9}}, "structure": {"about": "In Å, with atoms counted from 0.", "cell": [[10.845, 0.0, 0.0], [-4.937, 9.095, 0.0], [0.0, 0.0, 23.1]], "symbols": ["Ga", "Ga", "Ga", "Ga", "Ga", "Ga", "N", "N", "N", "N", "N", "N", "Ga", "Ga", "Ga", "Ga", "Ga", "Ga", "N", "N", "N", "N", "N", "N", "Ga", "Ga", "Ga", "Ga", "Ga", "Ga", "N", "N", "N", "N", "N", "N", "Ga", "Ga", "Ga", "Ga", "Ga", "Ga", "N", "N", "N", "N", "N", "N", "Ga", "Ga", "Ga", "Ga", "Ga", "Ga", "N", "N", "N", "N", "N", "N", "Ga", "Ga", "Ga", "Ga", "Ga", "Ga", "N", "N", "N", "N", "N", "N", "Ga", "Ga", "Ga", "Ga", "Ga", "Ga", "N", "N", "N", "N", "N", "N", "Ga", "Ga", "Ga", "Ga", "Ga", "Ga", "N", "N", "N", "N", "N", "N"], "positions": [[4.111, 2.416, 2.248], [1.642, 6.964, 2.248], [6.903, 3.932, 2.249], [4.434, 8.479, 2.248], [-1.15, 5.448, 2.248], [1.319, 0.9, 2.248], [3.256, 3.991, 2.0], [0.787, 8.538, 2.0], [6.048, 5.507, 2.0], [8.517, 0.959, 2.0], [-2.005, 7.022, 2.0], [0.464, 2.475, 2.0], [4.356, 5.293, 2.797], [6.825, 0.746, 2.797], [-3.697, 6.809, 2.797], [-1.228, 2.262, 2.797], [-0.904, 8.325, 2.797], [1.564, 3.777, 2.797], [3.429, 7.002, 2.882], [5.898, 2.455, 2.882], [-4.624, 8.518, 2.882], [-2.156, 3.97, 2.882], [3.105, 0.939, 2.881], [0.637, 5.486, 2.881], [5.574, 3.052, 4.779], [3.105, 7.599, 4.779], [-2.48, 4.567, 4.779], [-0.011, 0.02, 4.779], [0.313, 6.083, 4.779], [2.781, 1.536, 4.779], [4.649, 4.754, 4.729], [7.118, 0.207, 4.729], [-3.404, 6.27, 4.729], [-0.935, 1.723, 4.729], [-0.612, 7.786, 4.729], [1.857, 3.238, 4.729], [5.746, 6.062, 5.622], [8.215, 1.515, 5.622], [-2.306, 7.578, 5.622], [0.162, 3.03, 5.622], [0.486, 9.093, 5.622], [2.955, 4.546, 5.622], [4.815, 7.778, 5.649], [7.283, 3.232, 5.65], [1.699, 0.199, 5.649], [-0.77, 4.747, 5.649], [4.491, 1.715, 5.649], [2.023, 6.262, 5.649], [6.978, 3.794, 7.518], [4.509, 8.341, 7.517], [-1.075, 5.309, 7.517], [1.394, 0.762, 7.517], [1.717, 6.825, 7.517], [4.186, 2.278, 7.517], [6.046, 5.511, 7.487], [8.515, 0.963, 7.487], [-2.007, 7.026, 7.487], [0.462, 2.479, 7.487], [0.785, 8.542, 7.487], [3.254, 3.995, 7.487], [-3.717, 6.846, 8.365], [-1.248, 2.299, 8.365], [-0.925, 8.362, 8.365], [1.544, 3.814, 8.365], [6.805, 0.783, 8.365], [4.336, 5.33, 8.365], [-4.641, 8.55, 8.419], [-2.173, 4.002, 8.419], [3.088, 0.97, 8.419], [0.619, 5.518, 8.419], [5.88, 2.486, 8.419], [3.412, 7.034, 8.419], [-2.462, 4.534, 10.362], [-4.93, 9.081, 10.362], [0.33, 6.05, 10.361], [2.799, 1.502, 10.362], [3.122, 7.566, 10.361], [5.591, 3.018, 10.362], [-3.391, 6.246, 10.268], [-0.922, 1.699, 10.268], [-0.599, 7.762, 10.268], [1.87, 3.215, 10.268], [7.131, 0.183, 10.268], [4.662, 4.73, 10.268], [-2.385, 7.723, 10.914], [0.083, 3.176, 10.914], [5.344, 0.144, 10.914], [2.875, 4.691, 10.914], [8.136, 1.66, 10.914], [5.667, 6.207, 10.914], [1.696, 0.205, 11.178], [-0.773, 4.753, 11.178], [4.488, 1.721, 11.178], [2.019, 6.268, 11.178], [7.28, 3.237, 11.178], [4.811, 7.784, 11.178]], "held_atoms": [0, 1, 2, 3, 4, 5, 6, 7, 8, 9, 10, 11, 12, 13, 14, 15, 16, 17, 18, 19, 20, 21, 22, 23, 24, 25, 26, 27, 28, 29, 30, 31, 32, 33, 34, 35, 36, 37, 38, 39, 40, 41, 42, 43, 44, 45, 46, 47], "kicked_atoms": [90], "direction_of_the_kick": [-0.197, -0.74, 0.643], "moves_of_over_0.2_Å_by_the_end_of_the_trial_at_8.592_eV": {"Ga 84": [-0.13, -0.07, 0.43], "N 90": [-0.79, -3.33, 3.26]}}, "run_times": ["r²SCAN relaxation in VASP (96 atoms): 1,349 s on 16 vCPUs (AMD EPYC).", "single point in VASP (r²SCAN), 8 runs (95 to 96 atoms): 146 to 1,783 s each on 16 vCPUs (AMD EPYC, Intel Xeon).", "single points of a free atom or molecule in VASP, in several spin states (r²SCAN) (1 atoms): 18 s on 16 vCPUs (AMD EPYC).", "a leg of a r²SCAN trajectory in VASP, 10 runs (96 atoms): 733 to 4,983 s each on 16 vCPUs (AMD EPYC, Intel Xeon).", "single points in VASP (r²SCAN, r²SCAN+rVV10, PBEsol, RPBE), 2 runs (95 to 96 atoms): 464 to 868 s each on 16 vCPUs (AMD EPYC).", "single points of a free atom or molecule in VASP, in several spin states (r²SCAN, r²SCAN+rVV10, PBEsol, RPBE) (1 atoms): 28 s on 16 vCPUs (AMD EPYC).", "r²SCAN single point in VASP, with Bader's charges by critic2 (96 atoms): 201 s on 16 vCPUs (AMD EPYC).", "single points in VASP (r²SCAN, HSE06), 2 runs (95 to 96 atoms): 1,038 to 2,193 s each on 16 vCPUs (AMD EPYC).", "single points of a free atom or molecule in VASP, in several spin states (r²SCAN, HSE06) (1 atoms): 52 s on 16 vCPUs (AMD EPYC)."]}